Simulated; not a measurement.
{"formula": "CsSrCl3", "space_group": "Pm-3m", "property": "spin–orbit splittings at the band edges", "method": {"name": "r²SCAN with spin–orbit coupling", "program": "dft", "known_error": "In our tests on 11 semiconductors with no atom heavier than tellurium, r²SCAN's split-off energies were typically 5% under the measured ones (in Carrier and Wei, arXiv:cond-mat/0403409), while its gaps are usually too narrow, and its spin splittings have had only one test against measurement (Sakano et al., arXiv:1205.3005)."}, "notes": ["The bands, and so the gap, were made self-consistent with spin–orbit coupling, with no atom moved.", "The crystal has an inversion, which with time reversal keeps every level twofold, so no band's spins are split.", "The remaining notes are on the crystal's structure and ground state.", "The gap of a halide in r²SCAN+rVV10 is typically 25 to 35% too narrow, by our tests."], "caution": "The crystal's structure or ground state is in some doubt; see the notes after the results.", "values": {"r²SCAN_gap_without_the_coupling_eV": 5.83, "r²SCAN_gap_with_the_coupling_eV": 5.81, "valence_top_at": "R", "conduction_bottom_at": "Γ", "valence_split_off_energy_eV": 0.061, "valence_spin_splitting_meV": 0, "valence_spin_splitting_coefficient_α_eV_Å": 0, "conduction_spin_splitting_meV": 0, "conduction_spin_splitting_coefficient_α_eV_Å": 0}, "structure": {"cell": {"a": 5.624}, "sites": [["Cs", "1a", 0, 0, 0], ["Sr", "1b", 0.5, 0.5, 0.5], ["Cl", "3c", 0, 0.5, 0.5]], "relaxed_in": "r²SCAN+rVV10", "starting_structure": "a calculated one from the Materials Cloud three-dimensional crystals database, as copied in the data set Massive Atomic Diversity"}, "ground_state": {"method": "r²SCAN+rVV10", "program": "dft", "energy_above_hull_meV_per_atom": 36, "magnetic_order": "none"}, "notes_on_the_results": {"notes": ["Without the coupling, the valence edge at R is a threefold level. With it, the edge there is fourfold, counting spins, and a twofold level lies 61 meV lower, which is the split-off energy.", "Without the coupling, the conduction edge isn't a threefold level that lies clear of the other bands, so it gets no split-off energy.", "The remaining notes are on the crystal's structure and ground state.", "Another structure of this formula, one from the Materials Project in space group Pnma, lies 17 meV per atom below the crystal."]}, "run_times": {"this_property": ["r²SCAN single point, 2 runs (5 atoms): 6 s (54 k-points) and 7 s (256 k-points) on 4 vCPUs (AMD EPYC).", "r²SCAN single point with band energies, 2 runs (5 atoms, 54 k-points): 6 s (bands at 10 k-points) and 9 s (bands at 36 k-points) on 4 vCPUs (AMD EPYC).", "r²SCAN+SOC single point with band energies (5 atoms, 54 k-points, with a search for the band edges over many further k-points): 4 s on 16 vCPUs (AMD EPYC).", "Together these used 2.9 vCPU-minutes."]}}